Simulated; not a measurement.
{"formula": "CaLaPd5As2", "space_group": "P4/mmm", "property": "electric field gradients and quadrupole couplings", "method": {"name": "r²SCAN", "program": "dft", "known_error": "In our tests on 74 crystals, 83 quadrupole couplings of various elements lay typically 10% from the measured ones, and within 25% four times in five, though small ones can be far off."}, "notes": ["The gradients are for atoms at rest. Vzz is the tensor's principal value of largest size. A coupling is the size of eQVzz/h, for the isotope's tabulated quadrupole moment Q (Stone, IAEA, INDC(NDS)-0833, 2021). A site's number counts its element's sites in the structure's order."], "caution": "Some of these results are doubtful; see the notes after them.", "values": {"sites": {"Ca": {"Vzz_1e21_V_per_m2": 0.82, "asymmetry": 0.0, "isotope": "43Ca", "quadrupole_coupling_size_MHz": 0.807, "highest_NQR_line_MHz": 0.173}, "La": {"Vzz_1e21_V_per_m2": -4.95, "asymmetry": 0.0, "isotope": "139La", "quadrupole_coupling_size_MHz": 24.6, "highest_NQR_line_MHz": 5.28}, "Pd1": {"Vzz_1e21_V_per_m2": null}, "Pd2": {"Vzz_1e21_V_per_m2": null}, "As": {"Vzz_1e21_V_per_m2": 18.2, "asymmetry": 0.0, "Vzz_axis": "along c (towards a neighbouring As)", "isotope": "75As", "quadrupole_coupling_size_MHz": 137, "highest_NQR_line_MHz": 68.3}}}, "structure": {"cell": {"a": 4.345, "c": 8.812}, "sites": [["Ca", "1a", 0, 0, 0], ["La", "1b", 0, 0, 0.5], ["Pd", "1c", 0.5, 0.5, 0], ["Pd", "4i", 0, 0.5, 0.2212], ["As", "2h", 0.5, 0.5, 0.3551]], "relaxed_in": "r²SCAN", "starting_structure": "a calculated one from the Alexandria database"}, "ground_state": {"method": "r²SCAN", "program": "dft", "energy_above_hull_meV_per_atom": 64, "magnetic_order": "none"}, "notes_on_the_results": {"notes": ["In 10²¹ V/m², Vzz comes out as −1.29 (asymmetry 0.00) at Pd1 and −5.2 (asymmetry 0.11) at Pd2. That isn't given as a value, since it's what is left of large parts that cancel, on which our codes have disagreed.", "By Löwdin's projections, As's p orbital along the axis of Vzz holds 1.03 electrons, and the two across it 1.31 each on average. These counts move charge from anions to cations, so they compare only between sites with like neighbours, and to about 0.03 electron. In our tests such counts followed large changes of a gradient, but not always those of about 10%.", "At Ca and La, a coarser mesh of k-points may change the gradient by up to a quarter, or by 0.04 × 10²¹ V/m² where it is small."]}, "run_times": {"this_property": ["r²SCAN single point with electric field gradients (9 atoms, 2,352 k-points): 14 s on 16 vCPUs (AMD EPYC).", "r²SCAN single point with electric field gradients (9 atoms, 1,152 k-points): 29 s on 4 vCPUs (AMD EPYC).", "r²SCAN single point (9 atoms, 512 k-points): 26 s on 4 vCPUs (AMD EPYC).", "Together these used 7.4 vCPU-minutes."]}}